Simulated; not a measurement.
{"formula": "C11H10Cu2I2N2S", "space_group": "P-1", "property": "band gap under pressure", "method": {"name": "r²SCAN+rVV10, from cells of slightly less and more volume with the shape and atoms relaxed, at 0 K", "program": "dft", "known_error": "In our tests of r²SCAN on nine mostly stiff crystals without moments, the gap's dE/d ln V was on average 1.0 eV from the measured one and its dE/dP 7 meV per GPa, though a soft crystal's error per GPa can be many times that."}, "notes": ["Its molecules, chains or layers are only weakly bound to one another, so the modulus, and any slope per GPa, is rough.", "The slopes leave out spin–orbit coupling, which can change them.", "The remaining notes are on the crystal's structure and ground state.", "r²SCAN binds monovalent Cu in halides too weakly against divalent Cu and the metal, by 0.3 to 0.5 eV for each Cu atom in our tests against measurement. So it makes the real CuCl, CuBr and CuI unstable, and halides with less Cu too stable.", "r²SCAN+rVV10 puts Cu's and Ag's filled d levels too high, so such a compound's gap is typically 0.6 to 1.1 eV too narrow, and can close."], "caution": "Some of these results are doubtful; see the notes after them.", "structure": {"cell": {"a": 7.62, "b": 8.358, "c": 11.757, "alpha": 93.45, "beta": 91.34, "gamma": 109.84}, "sites": [["N", "2i", 0.1274, 0.4238, 0.3769], ["N", "2i", 0.2003, 0.22, 0.1219], ["H", "2i", 0.0173, 0.297, 0.0259], ["H", "2i", 0.0209, 0.1927, 0.4487], ["H", "2i", 0.0929, 0.888, 0.2863], ["H", "2i", 0.1167, 0.3822, 0.7706], ["H", "2i", 0.2057, 0.6509, 0.2997], ["H", "2i", 0.2273, 0.1561, 0.7989], ["H", "2i", 0.2631, 0.9471, 0.9321], ["H", "2i", 0.3068, 0.856, 0.6078], ["H", "2i", 0.4131, 0.0735, 0.3179], ["H", "2i", 0.4937, 0.0875, 0.1757], ["Cu", "2i", 0.3916, 0.4476, 0.4122], ["Cu", "2i", 0.4302, 0.4095, 0.0804], ["C", "2i", 0.0155, 0.715, 0.5991], ["C", "2i", 0.0283, 0.2005, 0.0805], ["C", "2i", 0.0704, 0.9719, 0.2251], ["C", "2i", 0.0872, 0.541, 0.3181], ["C", "2i", 0.092, 0.4769, 0.7199], ["C", "2i", 0.1064, 0.0512, 0.8212], ["C", "2i", 0.1275, 0.9344, 0.8945], ["C", "2i", 0.1994, 0.7423, 0.6319], ["C", "2i", 0.2212, 0.1073, 0.1936], ["C", "2i", 0.239, 0.6212, 0.6943], ["C", "2i", 0.4156, 0.1348, 0.2383], ["S", "2i", 0.4671, 0.6352, 0.7374], ["I", "2i", 0.3738, 0.6939, 0.0658], ["I", "2i", 0.3974, 0.2275, 0.563]], "relaxed_in": "r²SCAN+rVV10", "starting_structure": "a measured one from the Crystallography Open Database"}, "values": {"gap_slope_with_pressure_meV_per_GPa": -11.3, "gap_slope_with_log_volume_eV": 0.17, "least_direct_gap_slope_with_log_volume_eV": 0.12, "hydrostatic_bulk_modulus_GPa": 15.3}, "ground_state": {"method": "r²SCAN+rVV10", "program": "dft", "energy_above_hull_meV_per_atom": 224, "band_gap_eV": 1.75, "band_gap_with_spin_orbit_eV": 1.71, "magnetic_order": "none"}, "notes_on_the_results": {"notes": ["With 2% less and more volume (steps of 0.02 in ln V), and the shape and atoms relaxed, the pressure changes by +0.33 and −0.28 GPa, which is a bulk modulus of 15.3 GPa. Each 1% of volume changes a by 0.10%, b by 0.48% and c by 0.40%, and the angles too.", "The r²SCAN+rVV10 gap changes by −3 meV when squeezed and by +3 meV when stretched, so dE/d ln V is 0.17 eV and dE/dP is −11.3 meV per GPa.", "The least direct gap changes by −3 meV when squeezed and by +2 meV when stretched, so its dE/d ln V is 0.12 eV and its dE/dP is −7.8 meV per GPa.", "A slope of under 1 eV in the volume is within the method's error, so even its sign is unsure."]}, "run_times": {"this_property": ["r²SCAN+rVV10 relaxation in a fixed cell, 11 runs (56 atoms, 60 k-points): from 38 s (4 steps) to 5.1 min (9 steps) on 16 vCPUs, summing to 27 min.", "r²SCAN+rVV10 single point with band energies, 3 runs (56 atoms, 18 k-points, bands at 37 k-points): 14 to 43 s each on 16 vCPUs, summing to 74 s.", "Together these used 7.5 vCPU-hours."]}}